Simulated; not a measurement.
{"formula": "Na2O2", "space_group": "P-62m", "property": "relaxed structure and ground state", "method": {"name": "vdW-DF3-opt2", "program": "VASP 6.6.1", "in_general": "The crystal is relaxed with density functional theory in VASP, a plane-wave PAW code, using vdW-DF3-opt2, a nonlocal van der Waals functional, with spin. DFT starts from a learned potential's guess (PET-MAD or PET-OMat) where that lies near the starting structure, and from the starting structure too where the guess goes far. A few collinear magnetic orders are tried wherever a moment survives, and the relaxation keeps the starting symmetry unless such an order lowers it. All this is at 0 K, for perfectly ordered crystals, without zero-point energy, spin–orbit coupling or a Hubbard U. VASP gives the energies, forces and stresses, and our own optimiser moves the atoms and the cell, with the stress corrected for the finite cutoff."}, "notes": ["Its formula, as written here, counts as 2 formula units."], "values": {"volume_Å3_per_atom": 12.31, "density_g_per_cm3": 2.63, "formation_energy_eV_per_atom": -1.219, "band_gap_eV": 1.82, "least_direct_gap_eV": 2.27, "magnetic_order": "none"}, "structure": {"cell": {"a": 6.192, "c": 4.447}, "sites": [["Na", "3f", 0.2997, 0, 0], ["Na", "3g", 0.6338, 0, 0.5], ["O", "2e", 0, 0, 0.3278], ["O", "4h", "1/3", "2/3", 0.1743]], "relaxed_in": "vdW-DF3-opt2", "starting_structure": "a measured one from the Crystallography Open Database", "before_relaxation": {"space_group": "P-62m", "cell": {"a": 6.22, "c": 4.47}, "sites": [["Na", "3f", 0.276, 0, 0], ["Na", "3g", 0.634, 0, 0.5], ["O", "2e", 0, 0, 0.333], ["O", "4h", "1/3", "2/3", 0.167]]}}, "measured": ["Measured at an unlisted temperature: a = 6.220 Å and c = 4.470 Å (Tallman et al., Journal of the American Chemical Society 79, 2979, 1957; COD 4124685). The relaxed volume is 1.4% smaller. In the measured cell, the relaxed fractional coordinates put every atom within 0.15 Å of its measured place. One O atom's nearest O in the measured crystal lies at 1.49 Å, and in the relaxed one those two lie 1.55 Å apart. Either the calculation or the measurement may be at fault, since published coordinates are often much less sure than the cell."], "notes_on_the_results": {"notes": ["Relaxed Na₂O₂ (its formula unit is taken as NaO): space group P-62m, 12 atoms in the primitive cell, 12.31 Å³ per atom, 2.63 g/cm³", "Neighbours: Na1 has 6 O (4 at 2.31 and 2 at 2.36 Å). Na2 has 6 O (2 at 2.39 and 4 at 2.45 Å). O1 has 1 O at 1.53 Å and 6 Na (3 at 2.36 and 3 at 2.39 Å). O2 has 1 O at 1.55 Å and 6 Na (3 at 2.31 and 3 at 2.45 Å). The shortest Na–Na distance is 3.04 Å.", "DFT ends in this structure both from the starting structure and from a learned potential's guess.", "Formation energy: −1.219 eV per atom, from bcc Na (space group Im-3m) and O₂ molecules.", "Magnetism: no moments survive from a start with parallel spins.", "Band gap (vdW-DF3-opt2): 1.82 eV, indirect, from Γ to A. The least direct gap is 2.27 eV, at A."]}, "run_times": {"this_calculation": ["VASP, vdW-DF3-opt2 single point, 3 runs (12 atoms): from 27 s (36 k-points, spin-polarised, light settings) to 34 s (175 k-points) on 16 vCPUs (AMD EPYC), summing to 92 s.", "The learned potential PET-OMat, finite-difference Hessian to precondition DFT's relaxation, 2 runs (12 atoms): 9 to 14 s each on 4 vCPUs (Intel Xeon).", "VASP, vdW-DF3-opt2 relaxation, 2 runs (12 atoms, 36 k-points): 55 s (3 steps) and 79 s (4 steps) on 16 vCPUs.", "VASP, vdW-DF3-opt2 single point with band energies (12 atoms, 80 k-points, bands at 89 k-points): 74 s on 16 vCPUs (AMD EPYC).", "Together these used 82 vCPU-minutes."]}}